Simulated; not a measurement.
{"formula": "Mo3Sb7", "space_group": "Im-3m", "property": "sound speeds, the Debye temperature, and rough estimates of the thermal conductivity", "method": {"name": "Christoffel's equation for sound, starting from the crystal as relaxed in PBE+U (U = 4.38 eV on Mo)", "program": "dft", "in_general": "The elastic constants, from strained cells in the ground state's own method, give the speeds and the Debye temperature. Cahill's model gives the conductivity of a glass, and Slack's formula a rough one for the crystal, with no scattering calculated and the anharmonicity guessed from Poisson's ratio. In our test on 51 measured crystals, with r²SCAN's elastic constants, Slack's was typically off by a factor of 2.6, either way. The ground state's own program gives the stresses. Our own scripts fit the elastic constants to them, and apply the published formulas."}, "values": {"longitudinal_sound_speed_of_a_polycrystal_in_km/s": null, "shear_sound_speed_of_a_polycrystal_in_km/s": null, "Debye_mean_of_the_sound_speeds_in_km/s": null, "highest_sound_speed_in_any_direction_in_km/s": null, "lowest_sound_speed_in_any_direction_in_km/s": null, "acoustic_impedance_of_a_polycrystal_in_MRayl": null, "Debye_temperature_from_the_elastic_constants_in_K": null, "least_lattice_thermal_conductivity_at_300_K_by_Cahill's_model_in_W/(m_K)": null, "lattice_thermal_conductivity_at_300_K_by_Slack's_formula_in_W/(m_K)": null}, "structure": {"cell": {"a": 10.079}, "sites": [["Mo", "12e", 0.3397, 0, 0], ["Sb", "12d", 0.25, 0, 0.5], ["Sb", "16f", 0.1647, 0.1647, 0.1647]], "relaxed_in": "PBE+U (U = 4.38 eV on Mo)", "starting_structure": "a calculated one from the Alexandria database"}, "notes_on_the_results": {"notes": ["Sound, from the elastic constants by the DFT code's PBE+U: not settled. The different strains' stresses disagree too much to give reliable elastic constants."]}, "run_times": {"this_calculation": ["PBE+U relaxation in a fixed cell for the elastic constants, 4 runs (20 atoms, 8×8×8 k-mesh, spin-polarised): from 27 min (13 steps) to 74 min (16 steps) on 32 vCPUs, summing to 3.3 h.", "PBE+U relaxation in a fixed cell for the elastic constants (20 atoms, 8×8×8 k-mesh, spin-polarised, 4 steps): 6.1 min on 16 vCPUs (AMD EPYC).", "PBE+U single point for the elastic constants (20 atoms, 8×8×8 k-mesh, spin-polarised): 2.1 min on 16 vCPUs (AMD EPYC).", "Together these used 108 vCPU-hours."]}}